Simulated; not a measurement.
{"formula": "SrLaPt4", "space_group": "F-43m", "property": "electric field gradients and quadrupole couplings", "method": {"name": "r²SCAN", "program": "dft", "known_error": "These runs use's own PAW data, which differ from the ground state's."}, "notes": ["The gradients are for atoms at rest. Vzz is the tensor's principal value of largest size.", "Spin–orbit coupling is left out, which can move the gradients at and beside Pt. In our tests it moved some heavy elements' by next to nothing, and Bi's in Bi₂Se₃ by over half.", "We haven't compared a gradient at Pt with measurement, so the known error doesn't cover it."], "values": {"sites": {"Sr": {"Vzz_1e21_V_per_m2": 0.0}, "La": {"Vzz_1e21_V_per_m2": 0.0}, "Pt": {"Vzz_1e21_V_per_m2": -24.5, "asymmetry": 0.0, "Vzz_axis": "along ⟨111⟩"}}}, "structure": {"cell": {"a": 7.817}, "sites": [["Sr", "4a", 0, 0, 0], ["La", "4c", 0.25, 0.25, 0.25], ["Pt", "16e", 0.6252, 0.6252, 0.6252]], "relaxed_in": "r²SCAN", "starting_structure": "a calculated one from the Alexandria database"}, "ground_state": {"method": "r²SCAN", "program": "dft", "energy_above_hull_meV_per_atom": 0, "magnetic_order": "none"}, "notes_on_the_results": {"notes": ["Among the atoms of Pt, Vzz lies along 4 different directions.", "By Löwdin's projections in the DFT code, Pt's d orbitals hold 8.99 electrons, and dxy + dx²−y² − (dxz + dyz)/2 − dz² is +0.12, with z along the axis of Vzz. These counts move charge from anions to cations, so they compare only between sites with like neighbours, and to about 0.03 electron. A positive imbalance makes Vzz more positive, but uneven p orbitals, which aren't counted, often outweigh it.", "The gradient at Pt is what is left of large parts that cancel."]}, "run_times": {"this_property": ["r²SCAN single point with electric field gradients (6 atoms, 15×15×15 k-mesh): 75 s on 4 vCPUs (Intel Xeon).", "r²SCAN single point with electric field gradients on a coarser k-mesh as a check (6 atoms, 12×12×12 k-mesh): 19 s on 4 vCPUs (Intel Xeon).", "r²SCAN single point (6 atoms, 9×9×9 k-mesh): 12 s on 4 vCPUs (AMD EPYC).", "Together these used 7.1 vCPU-minutes."]}}